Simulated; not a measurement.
{"formula": "Ru2Ge3", "space_group": "Pbcn", "property": "infrared spectrum", "method": {"name": "r²SCAN, from the harmonic vibrations at Γ and the Born charges", "program": "dft", "known_error": "In our tests of r²SCAN on 200 measured infrared and Raman lines of 41 crystals, half of the frequencies were within 1.6% and nine in ten within 7%, soft ones worst, but no intensity was compared with a measurement."}, "notes": ["By symmetry, the optical modes are 14Ag + 16B1g + 14B2g + 16B3g, seen in Raman spectra alone; 15B1u + 13B2u + 15B3u, seen in infrared spectra alone; and 14Au, seen in neither.", "Only a few kinds of bond are examined in naming a mode's motion, so it may also stretch others.", "The lines are at their harmonic, transverse frequencies. Stability away from Γ wasn't calculated. Intensities are areas, averaged over directions and for a mole of the formula as it's written. A relative one has the largest as 100, and is null where symmetry forbids the line. Brackets give the direction of the field that is absorbed. Only the main shares of the kinetic energy are given.", "The remaining notes are on the crystal's structure and ground state.", "In an intermetallic compound, boride, carbide or silicide of a transition metal, the gap in r²SCAN can be too wide as well as too narrow."], "values": {"infrared_active_lines": 43, "strongest_line_cm-1": 296, "its_intensity_km_per_mol": 557, "total_intensity_km_per_mol": 4427, "highest_polar_longitudinal_frequency_cm-1": 347, "lines": [{"frequency_cm-1": 54, "symmetry": "Ag", "relative_intensity": null, "raman_active": true, "kinetic_energy": "Ge 94%"}, {"frequency_cm-1": 64, "symmetry": "B2u (∥ b)", "relative_intensity": 78, "raman_active": false, "kinetic_energy": "Ge 81%, Ru 19%"}, {"frequency_cm-1": 65, "symmetry": "B3g", "relative_intensity": null, "raman_active": true, "kinetic_energy": "Ge 95%"}, {"frequency_cm-1": 72, "symmetry": "Au", "relative_intensity": null, "raman_active": false, "kinetic_energy": "Ge 88%"}, {"frequency_cm-1": 75, "symmetry": "B1u (∥ c)", "relative_intensity": 5, "raman_active": false, "kinetic_energy": "Ge 91%"}, {"frequency_cm-1": 76, "symmetry": "B1g", "relative_intensity": null, "raman_active": true, "kinetic_energy": "Ge 91%"}, {"frequency_cm-1": 82, "symmetry": "B3u (∥ a)", "relative_intensity": 20, "raman_active": false, "kinetic_energy": "Ru 61%, Ge 39%"}, {"frequency_cm-1": 85, "symmetry": "B1g", "relative_intensity": null, "raman_active": true, "kinetic_energy": "Ge 94%"}, {"frequency_cm-1": 86, "symmetry": "Ag", "relative_intensity": null, "raman_active": true, "kinetic_energy": "Ge 60%, Ru 40%"}, {"frequency_cm-1": 91, "symmetry": "B3u (∥ a)", "relative_intensity": 0, "raman_active": false, "kinetic_energy": "Ge 77%, Ru 23%"}, {"frequency_cm-1": 92, "symmetry": "B3g", "relative_intensity": null, "raman_active": true, "kinetic_energy": "Ge 86%"}, {"frequency_cm-1": 97, "symmetry": "B1u (∥ c)", "relative_intensity": 47, "raman_active": false, "kinetic_energy": "Ge 54%, Ru 46%"}, {"frequency_cm-1": 104, "symmetry": "B2g", "relative_intensity": null, "raman_active": true, "kinetic_energy": "Ge 81%, Ru 19%"}, {"frequency_cm-1": 107, "symmetry": "B3u (∥ a)", "relative_intensity": 29, "raman_active": false, "kinetic_energy": "Ge 79%, Ru 21%"}, {"frequency_cm-1": 109, "symmetry": "B3g", "relative_intensity": null, "raman_active": true, "kinetic_energy": "Ge 61%, Ru 39%"}, {"frequency_cm-1": 111, "symmetry": "Au", "relative_intensity": null, "raman_active": false, "kinetic_energy": "Ru 54%, Ge 46%"}, {"frequency_cm-1": 114, "symmetry": "B1g", "relative_intensity": null, "raman_active": true, "kinetic_energy": "Ge 64%, Ru 36%"}, {"frequency_cm-1": 117, "symmetry": "B2g", "relative_intensity": null, "raman_active": true, "kinetic_energy": "Ge 92%"}, {"frequency_cm-1": 120, "symmetry": "Au", "relative_intensity": null, "raman_active": false, "kinetic_energy": "Ge 80%, Ru 20%"}, {"frequency_cm-1": 123, "symmetry": "B3u (∥ a)", "relative_intensity": 0, "raman_active": false, "kinetic_energy": "Ge 64%, Ru 36%"}, {"frequency_cm-1": 125, "symmetry": "B1u (∥ c)", "relative_intensity": 0, "raman_active": false, "kinetic_energy": "Ge 59%, Ru 41%"}, {"frequency_cm-1": 127, "symmetry": "B2u (∥ b)", "relative_intensity": 0, "raman_active": false, "kinetic_energy": "Ru 52%, Ge 48%"}, {"frequency_cm-1": 128, "symmetry": "Ag", "relative_intensity": null, "raman_active": true, "kinetic_energy": "Ge 68%, Ru 32%"}, {"frequency_cm-1": 129, "symmetry": "B3g", "relative_intensity": null, "raman_active": true, "kinetic_energy": "Ge 71%, Ru 29%"}, {"frequency_cm-1": 132, "symmetry": "B3u (∥ a)", "relative_intensity": 17, "raman_active": false, "kinetic_energy": "Ru 62%, Ge 38%"}, {"frequency_cm-1": 138, "symmetry": "B1u (∥ c)", "relative_intensity": 0, "raman_active": false, "kinetic_energy": "Ge 50%, Ru 50%"}, {"frequency_cm-1": 138, "symmetry": "B2u (∥ b)", "relative_intensity": 0, "raman_active": false, "kinetic_energy": "Ge 78%, Ru 22%"}, {"frequency_cm-1": 139, "symmetry": "B1g", "relative_intensity": null, "raman_active": true, "kinetic_energy": "Ru 52%, Ge 48%"}, {"frequency_cm-1": 139, "symmetry": "B2g", "relative_intensity": null, "raman_active": true, "kinetic_energy": "Ge 90%"}, {"frequency_cm-1": 139, "symmetry": "B3g", "relative_intensity": null, "raman_active": true, "kinetic_energy": "Ge 51%, Ru 49%"}, {"frequency_cm-1": 141, "symmetry": "Au", "relative_intensity": null, "raman_active": false, "kinetic_energy": "Ge 92%"}, {"frequency_cm-1": 142, "symmetry": "B1u (∥ c)", "relative_intensity": 0, "raman_active": false, "kinetic_energy": "Ge 60%, Ru 40%"}, {"frequency_cm-1": 144, "symmetry": "B2u (∥ b)", "relative_intensity": 3, "raman_active": false, "kinetic_energy": "Ge 96%"}, {"frequency_cm-1": 148, "symmetry": "B3u (∥ a)", "relative_intensity": 11, "raman_active": false, "kinetic_energy": "Ge 73%, Ru 27%"}, {"frequency_cm-1": 148, "symmetry": "B2g", "relative_intensity": null, "raman_active": true, "kinetic_energy": "Ge 55%, Ru 45%"}, {"frequency_cm-1": 152, "symmetry": "Ag", "relative_intensity": null, "raman_active": true, "kinetic_energy": "Ge 54%, Ru 46%"}, {"frequency_cm-1": 154, "symmetry": "B2g", "relative_intensity": null, "raman_active": true, "kinetic_energy": "Ge 60%, Ru 40%"}, {"frequency_cm-1": 157, "symmetry": "B1g", "relative_intensity": null, "raman_active": true, "kinetic_energy": "Ge 82%, Ru 18%"}, {"frequency_cm-1": 161, "symmetry": "B1u (∥ c)", "relative_intensity": 0, "raman_active": false, "kinetic_energy": "Ru 54%, Ge 46%"}, {"frequency_cm-1": 166, "symmetry": "B1u (∥ c)", "relative_intensity": 4, "raman_active": false, "kinetic_energy": "Ru 50%, Ge 50%"}, {"frequency_cm-1": 168, "symmetry": "B2g", "relative_intensity": null, "raman_active": true, "kinetic_energy": "Ge 58%, Ru 42%"}, {"frequency_cm-1": 170, "symmetry": "B1g", "relative_intensity": null, "raman_active": true, "kinetic_energy": "Ru 53%, Ge 47%"}, {"frequency_cm-1": 171, "symmetry": "Ag", "relative_intensity": null, "raman_active": true, "kinetic_energy": "Ge 81%, Ru 19%"}, {"frequency_cm-1": 171, "symmetry": "B3g", "relative_intensity": null, "raman_active": true, "kinetic_energy": "Ge 61%, Ru 39%"}, {"frequency_cm-1": 173, "symmetry": "B2u (∥ b)", "relative_intensity": 1, "raman_active": false, "kinetic_energy": "Ge 57%, Ru 43%"}, {"frequency_cm-1": 174, "symmetry": "Ag", "relative_intensity": null, "raman_active": true, "kinetic_energy": "Ge 71%, Ru 29%"}, {"frequency_cm-1": 175, "symmetry": "B3u (∥ a)", "relative_intensity": 0, "raman_active": false, "kinetic_energy": "Ge 78%, Ru 22%"}, {"frequency_cm-1": 175, "symmetry": "Au", "relative_intensity": null, "raman_active": false, "kinetic_energy": "Ge 51%, Ru 49%"}, {"frequency_cm-1": 175, "symmetry": "B3g", "relative_intensity": null, "raman_active": true, "kinetic_energy": "Ge 66%, Ru 34%"}, {"frequency_cm-1": 175, "symmetry": "B1g", "relative_intensity": null, "raman_active": true, "kinetic_energy": "Ru 62%, Ge 38%"}, {"frequency_cm-1": 178, "symmetry": "Ag", "relative_intensity": null, "raman_active": true, "kinetic_energy": "Ge 51%, Ru 49%"}, {"frequency_cm-1": 178, "symmetry": "Au", "relative_intensity": null, "raman_active": false, "kinetic_energy": "Ge 66%, Ru 34%"}, {"frequency_cm-1": 181, "symmetry": "B1u (∥ c)", "relative_intensity": 41, "raman_active": false, "kinetic_energy": "Ru 76%, Ge 24%"}, {"frequency_cm-1": 187, "symmetry": "B2u (∥ b)", "relative_intensity": 0, "raman_active": false, "kinetic_energy": "Ge 66%, Ru 34%"}, {"frequency_cm-1": 187, "symmetry": "Au", "relative_intensity": null, "raman_active": false, "kinetic_energy": "Ru 61%, Ge 39%"}, {"frequency_cm-1": 189, "symmetry": "B2g", "relative_intensity": null, "raman_active": true, "kinetic_energy": "Ge 71%, Ru 29%"}, {"frequency_cm-1": 190, "symmetry": "B3u (∥ a)", "relative_intensity": 11, "raman_active": false, "kinetic_energy": "Ge 77%, Ru 23%"}, {"frequency_cm-1": 190, "symmetry": "B1g", "relative_intensity": null, "raman_active": true, "kinetic_energy": "Ru 59%, Ge 41%"}, {"frequency_cm-1": 194, "symmetry": "Ag", "relative_intensity": null, "raman_active": true, "kinetic_energy": "Ru 59%, Ge 41%"}, {"frequency_cm-1": 196, "symmetry": "B1u (∥ c)", "relative_intensity": 1, "raman_active": false, "kinetic_energy": "Ge 66%, Ru 34%"}, {"frequency_cm-1": 196, "symmetry": "B3g", "relative_intensity": null, "raman_active": true, "kinetic_energy": "Ru 53%, Ge 47%"}, {"frequency_cm-1": 198, "symmetry": "Au", "relative_intensity": null, "raman_active": false, "kinetic_energy": "Ru 72%, Ge 28%"}, {"frequency_cm-1": 199, "symmetry": "B2g", "relative_intensity": null, "raman_active": true, "kinetic_energy": "Ru 60%, Ge 40%"}, {"frequency_cm-1": 200, "symmetry": "B1g", "relative_intensity": null, "raman_active": true, "kinetic_energy": "Ru 52%, Ge 48%"}, {"frequency_cm-1": 202, "symmetry": "B1u (∥ c)", "relative_intensity": 4, "raman_active": false, "kinetic_energy": "Ge 55%, Ru 45%", "motion": "stretches Ru–Ge"}, {"frequency_cm-1": 202, "symmetry": "B2u (∥ b)", "relative_intensity": 10, "raman_active": false, "kinetic_energy": "Ge 80%, Ru 20%"}, {"frequency_cm-1": 207, "symmetry": "Au", "relative_intensity": null, "raman_active": false, "kinetic_energy": "Ru 52%, Ge 48%"}, {"frequency_cm-1": 207, "symmetry": "Ag", "relative_intensity": null, "raman_active": true, "kinetic_energy": "Ru 62%, Ge 38%", "motion": "stretches Ru–Ge"}, {"frequency_cm-1": 209, "symmetry": "B3g", "relative_intensity": null, "raman_active": true, "kinetic_energy": "Ge 56%, Ru 44%"}, {"frequency_cm-1": 209, "symmetry": "B2g", "relative_intensity": null, "raman_active": true, "kinetic_energy": "Ge 86%"}, {"frequency_cm-1": 211, "symmetry": "B1g", "relative_intensity": null, "raman_active": true, "kinetic_energy": "Ge 58%, Ru 42%"}, {"frequency_cm-1": 214, "symmetry": "B3u (∥ a)", "relative_intensity": 17, "raman_active": false, "kinetic_energy": "Ge 62%, Ru 38%", "motion": "stretches Ru–Ge"}, {"frequency_cm-1": 216, "symmetry": "Ag", "relative_intensity": null, "raman_active": true, "kinetic_energy": "Ru 52%, Ge 48%", "motion": "stretches Ru–Ge"}, {"frequency_cm-1": 218, "symmetry": "B3g", "relative_intensity": null, "raman_active": true, "kinetic_energy": "Ru 63%, Ge 37%"}, {"frequency_cm-1": 219, "symmetry": "B1u (∥ c)", "relative_intensity": 1, "raman_active": false, "kinetic_energy": "Ge 64%, Ru 36%", "motion": "stretches Ru–Ge"}, {"frequency_cm-1": 222, "symmetry": "Au", "relative_intensity": null, "raman_active": false, "kinetic_energy": "Ge 90%"}, {"frequency_cm-1": 224, "symmetry": "Au", "relative_intensity": null, "raman_active": false, "kinetic_energy": "Ru 55%, Ge 45%", "motion": "stretches Ru–Ge"}, {"frequency_cm-1": 227, "symmetry": "B2g", "relative_intensity": null, "raman_active": true, "kinetic_energy": "Ru 63%, Ge 37%"}, {"frequency_cm-1": 228, "symmetry": "B1g", "relative_intensity": null, "raman_active": true, "kinetic_energy": "Ru 75%, Ge 25%"}, {"frequency_cm-1": 229, "symmetry": "B3u (∥ a)", "relative_intensity": 35, "raman_active": false, "kinetic_energy": "Ru 68%, Ge 32%", "motion": "stretches Ru–Ge"}, {"frequency_cm-1": 231, "symmetry": "B2u (∥ b)", "relative_intensity": 6, "raman_active": false, "kinetic_energy": "Ge 79%, Ru 21%", "motion": "stretches Ru–Ge"}, {"frequency_cm-1": 232, "symmetry": "B3g", "relative_intensity": null, "raman_active": true, "kinetic_energy": "Ge 76%, Ru 24%", "motion": "stretches Ru–Ge"}, {"frequency_cm-1": 232, "symmetry": "Ag", "relative_intensity": null, "raman_active": true, "kinetic_energy": "Ge 62%, Ru 38%", "motion": "stretches Ru–Ge"}, {"frequency_cm-1": 236, "symmetry": "B2u (∥ b)", "relative_intensity": 0, "raman_active": false, "kinetic_energy": "Ru 65%, Ge 35%", "motion": "stretches Ru–Ge"}, {"frequency_cm-1": 238, "symmetry": "B3u (∥ a)", "relative_intensity": 15, "raman_active": false, "kinetic_energy": "Ru 81%, Ge 19%"}, {"frequency_cm-1": 242, "symmetry": "B2u (∥ b)", "relative_intensity": 17, "raman_active": false, "kinetic_energy": "Ru 81%, Ge 19%", "motion": "stretches Ru–Ge"}, {"frequency_cm-1": 242, "symmetry": "B1u (∥ c)", "relative_intensity": 80, "raman_active": false, "kinetic_energy": "Ru 62%, Ge 38%", "motion": "stretches Ru–Ge"}, {"frequency_cm-1": 249, "symmetry": "B1g", "relative_intensity": null, "raman_active": true, "kinetic_energy": "Ru 67%, Ge 33%", "motion": "stretches Ru–Ge"}, {"frequency_cm-1": 250, "symmetry": "B3g", "relative_intensity": null, "raman_active": true, "kinetic_energy": "Ru 70%, Ge 30%", "motion": "stretches Ru–Ge"}, {"frequency_cm-1": 253, "symmetry": "B3u (∥ a)", "relative_intensity": 14, "raman_active": false, "kinetic_energy": "Ru 81%, Ge 19%", "motion": "stretches Ru–Ge"}, {"frequency_cm-1": 253, "symmetry": "B3g", "relative_intensity": null, "raman_active": true, "kinetic_energy": "Ru 88%", "motion": "stretches Ru–Ge"}, {"frequency_cm-1": 255, "symmetry": "B1g", "relative_intensity": null, "raman_active": true, "kinetic_energy": "Ge 62%, Ru 38%"}, {"frequency_cm-1": 262, "symmetry": "B1u (∥ c)", "relative_intensity": 0, "raman_active": false, "kinetic_energy": "Ge 75%, Ru 25%", "motion": "stretches Ru–Ge"}, {"frequency_cm-1": 263, "symmetry": "B2g", "relative_intensity": null, "raman_active": true, "kinetic_energy": "Ru 68%, Ge 32%", "motion": "stretches Ru–Ge"}, {"frequency_cm-1": 265, "symmetry": "B3u (∥ a)", "relative_intensity": 8, "raman_active": false, "kinetic_energy": "Ge 77%, Ru 23%", "motion": "stretches Ru–Ge"}, {"frequency_cm-1": 277, "symmetry": "B1g", "relative_intensity": null, "raman_active": true, "kinetic_energy": "Ge 52%, Ru 48%", "motion": "stretches Ru–Ge"}, {"frequency_cm-1": 277, "symmetry": "B3g", "relative_intensity": null, "raman_active": true, "kinetic_energy": "Ge 55%, Ru 45%", "motion": "stretches Ru–Ge"}, {"frequency_cm-1": 280, "symmetry": "Au", "relative_intensity": null, "raman_active": false, "kinetic_energy": "Ge 89%", "motion": "stretches Ru–Ge"}, {"frequency_cm-1": 285, "symmetry": "B2g", "relative_intensity": null, "raman_active": true, "kinetic_energy": "Ge 60%, Ru 40%", "motion": "stretches Ru–Ge"}, {"frequency_cm-1": 286, "symmetry": "B2u (∥ b)", "relative_intensity": 71, "raman_active": false, "kinetic_energy": "Ge 81%, Ru 19%", "motion": "stretches Ru–Ge"}, {"frequency_cm-1": 288, "symmetry": "Ag", "relative_intensity": null, "raman_active": true, "kinetic_energy": "Ge 66%, Ru 34%", "motion": "stretches Ru–Ge"}, {"frequency_cm-1": 294, "symmetry": "B1g", "relative_intensity": null, "raman_active": true, "kinetic_energy": "Ge 69%, Ru 31%", "motion": "stretches Ru–Ge"}, {"frequency_cm-1": 295, "symmetry": "Ag", "relative_intensity": null, "raman_active": true, "kinetic_energy": "Ge 94%", "motion": "stretches Ru–Ge"}, {"frequency_cm-1": 296, "symmetry": "Au", "relative_intensity": null, "raman_active": false, "kinetic_energy": "Ge 67%, Ru 33%", "motion": "stretches Ru–Ge"}, {"frequency_cm-1": 296, "symmetry": "B2u (∥ b)", "relative_intensity": 100, "raman_active": false, "kinetic_energy": "Ge 65%, Ru 35%", "motion": "stretches Ru–Ge"}, {"frequency_cm-1": 296, "symmetry": "B3u (∥ a)", "relative_intensity": 33, "raman_active": false, "kinetic_energy": "Ge 58%, Ru 42%", "motion": "stretches Ru–Ge"}, {"frequency_cm-1": 304, "symmetry": "B3g", "relative_intensity": null, "raman_active": true, "kinetic_energy": "Ru 50%, Ge 50%", "motion": "stretches Ru–Ge"}, {"frequency_cm-1": 305, "symmetry": "B1u (∥ c)", "relative_intensity": 54, "raman_active": false, "kinetic_energy": "Ge 57%, Ru 43%", "motion": "stretches Ru–Ge"}, {"frequency_cm-1": 307, "symmetry": "Ag", "relative_intensity": null, "raman_active": true, "kinetic_energy": "Ge 74%, Ru 26%", "motion": "stretches Ru–Ge"}, {"frequency_cm-1": 308, "symmetry": "B2u (∥ b)", "relative_intensity": 16, "raman_active": false, "kinetic_energy": "Ge 65%, Ru 35%", "motion": "stretches Ru–Ge"}, {"frequency_cm-1": 309, "symmetry": "B3u (∥ a)", "relative_intensity": 37, "raman_active": false, "kinetic_energy": "Ge 57%, Ru 43%", "motion": "stretches Ru–Ge"}, {"frequency_cm-1": 312, "symmetry": "Au", "relative_intensity": null, "raman_active": false, "kinetic_energy": "Ge 71%, Ru 29%", "motion": "stretches Ru–Ge"}, {"frequency_cm-1": 315, "symmetry": "B2g", "relative_intensity": null, "raman_active": true, "kinetic_energy": "Ge 78%, Ru 22%", "motion": "stretches Ru–Ge"}, {"frequency_cm-1": 321, "symmetry": "B1g", "relative_intensity": null, "raman_active": true, "kinetic_energy": "Ru 50%, Ge 50%", "motion": "stretches Ru–Ge"}, {"frequency_cm-1": 321, "symmetry": "B3g", "relative_intensity": null, "raman_active": true, "kinetic_energy": "Ru 51%, Ge 49%", "motion": "stretches Ru–Ge"}, {"frequency_cm-1": 322, "symmetry": "B2g", "relative_intensity": null, "raman_active": true, "kinetic_energy": "Ge 61%, Ru 39%", "motion": "stretches Ru–Ge"}, {"frequency_cm-1": 328, "symmetry": "B1u (∥ c)", "relative_intensity": 7, "raman_active": false, "kinetic_energy": "Ge 61%, Ru 39%", "motion": "stretches Ru–Ge"}]}, "structure": {"cell": {"a": 11.462, "b": 9.248, "c": 5.726}, "sites": [["Ru", "4c", 0, 0.0434, 0.25], ["Ru", "4c", 0, 0.5741, 0.25], ["Ru", "8d", 0.2462, 0.1877, 0.2414], ["Ge", "8d", 0.074, 0.2158, 0.9591], ["Ge", "8d", 0.1344, 0.3989, 0.4025], ["Ge", "8d", 0.1749, 0.0666, 0.5878]], "relaxed_in": "r²SCAN", "starting_structure": "a calculated one from the Materials Project"}, "ground_state": {"method": "r²SCAN", "program": "dft", "energy_above_hull_meV_per_atom": 0, "magnetic_order": "none"}, "notes_on_the_results": {"notes": ["The Born charges, as means over directions and each element's atoms, are −6.25 for Ru and 4.17 for Ge. A line's dipole needn't follow from the mean Born charges, since their principal values run from −7.37 to −4.87 for Ru and from 3.35 to 4.84 for Ge."]}, "run_times": {"this_property": ["r²SCAN DFPT Γ-point phonons, permittivity and Born charges with their ground state (40 atoms, 72 k-points, further k-points of its own for the field's response): 22 min on 16 vCPUs (AMD EPYC)."]}}